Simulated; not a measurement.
{"formula": "Cs2Li3GaO4", "space_group": "Ibam", "property": "infrared spectrum", "method": {"name": "r²SCAN, from the harmonic vibrations at Γ and the Born charges", "program": "dft", "known_error": "In our tests of r²SCAN on 200 measured infrared and Raman lines of 41 crystals, half of the frequencies were within 1.6% and nine in ten within 7%, soft ones worst, but no intensity was compared with a measurement."}, "notes": ["By symmetry, the optical modes are 6Ag + 9B1g + 7B2g + 8B3g, seen in Raman spectra alone; 7B1u + 7B2u + 8B3u, seen in infrared spectra alone; and 5Au, seen in neither.", "Only a few kinds of bond are examined in naming a mode's motion, so it may also stretch others.", "The lines are at their harmonic, transverse frequencies. Stability away from Γ wasn't calculated. Intensities are areas, averaged over directions and for a mole of the formula as it's written. A relative one has the largest as 100, and is null where symmetry forbids the line. Brackets give the direction of the field that is absorbed. Only the main shares of the kinetic energy are given.", "The remaining notes are on the crystal's structure and ground state.", "The gap in r²SCAN is typically 20 to 30% too narrow, by our tests."], "caution": "Some of these results are doubtful; see the notes after them.", "values": {"infrared_active_lines": 22, "strongest_line_cm-1": 537, "its_intensity_km_per_mol": 828, "total_intensity_km_per_mol": 4497, "highest_polar_longitudinal_frequency_cm-1": 647, "lines": [{"frequency_cm-1": 49, "symmetry": "B3g", "relative_intensity": null, "raman_active": true, "kinetic_energy": "Cs 97%"}, {"frequency_cm-1": 56, "symmetry": "B3u (∥ a)", "relative_intensity": 7, "raman_active": false, "kinetic_energy": "Cs 38%, Ga 29%, O 25%"}, {"frequency_cm-1": 57, "symmetry": "B2u (∥ b)", "relative_intensity": 7, "raman_active": false, "kinetic_energy": "Cs 38%, Ga 29%, O 25%"}, {"frequency_cm-1": 66, "symmetry": "B2g", "relative_intensity": null, "raman_active": true, "kinetic_energy": "Cs 99%"}, {"frequency_cm-1": 67, "symmetry": "Au", "relative_intensity": null, "raman_active": false, "kinetic_energy": "Cs 100%"}, {"frequency_cm-1": 77, "symmetry": "Ag", "relative_intensity": null, "raman_active": true, "kinetic_energy": "Cs 100%"}, {"frequency_cm-1": 79, "symmetry": "B1g", "relative_intensity": null, "raman_active": true, "kinetic_energy": "Cs 94%"}, {"frequency_cm-1": 88, "symmetry": "B2u (∥ b)", "relative_intensity": 0, "raman_active": false, "kinetic_energy": "Cs 99%"}, {"frequency_cm-1": 89, "symmetry": "B3u (∥ a)", "relative_intensity": 0, "raman_active": false, "kinetic_energy": "Cs 97%"}, {"frequency_cm-1": 108, "symmetry": "B1g", "relative_intensity": null, "raman_active": true, "kinetic_energy": "Cs 91%"}, {"frequency_cm-1": 111, "symmetry": "B3g", "relative_intensity": null, "raman_active": true, "kinetic_energy": "Ga 58%, O 33%", "motion": "shifts GaO₄ groups"}, {"frequency_cm-1": 113, "symmetry": "Ag", "relative_intensity": null, "raman_active": true, "kinetic_energy": "Cs 100%"}, {"frequency_cm-1": 114, "symmetry": "B1u (∥ c)", "relative_intensity": 23, "raman_active": false, "kinetic_energy": "Cs 36%, O 34%, Ga 28%", "motion": "shifts GaO₄ groups"}, {"frequency_cm-1": 127, "symmetry": "B1g", "relative_intensity": null, "raman_active": true, "kinetic_energy": "Ga 52%, O 31%", "motion": "shifts GaO₄ groups"}, {"frequency_cm-1": 153, "symmetry": "B3u (∥ a)", "relative_intensity": 0, "raman_active": false, "kinetic_energy": "O 89%", "motion": "turns GaO₄ groups"}, {"frequency_cm-1": 166, "symmetry": "B2g", "relative_intensity": null, "raman_active": true, "kinetic_energy": "Ga 69%, O 28%", "motion": "shifts GaO₄ groups"}, {"frequency_cm-1": 191, "symmetry": "B1u (∥ c)", "relative_intensity": 2, "raman_active": false, "kinetic_energy": "O 49%, Li 40%"}, {"frequency_cm-1": 243, "symmetry": "B1g", "relative_intensity": null, "raman_active": true, "kinetic_energy": "O 65%, Li 20%"}, {"frequency_cm-1": 243, "symmetry": "B1u (∥ c)", "relative_intensity": 8, "raman_active": false, "kinetic_energy": "O 51%, Ga 31%, Li 18%"}, {"frequency_cm-1": 243, "symmetry": "B3g", "relative_intensity": null, "raman_active": true, "kinetic_energy": "O 99%", "motion": "turns GaO₄ groups"}, {"frequency_cm-1": 254, "symmetry": "Au", "relative_intensity": null, "raman_active": false, "kinetic_energy": "O 99%", "motion": "bends GaO₄ groups"}, {"frequency_cm-1": 262, "symmetry": "B2u (∥ b)", "relative_intensity": 7, "raman_active": false, "kinetic_energy": "O 96%", "motion": "turns GaO₄ groups"}, {"frequency_cm-1": 263, "symmetry": "B2g", "relative_intensity": null, "raman_active": true, "kinetic_energy": "O 87%", "motion": "turns GaO₄ groups"}, {"frequency_cm-1": 265, "symmetry": "B3u (∥ a)", "relative_intensity": 0, "raman_active": false, "kinetic_energy": "Li 68%, Ga 22%"}, {"frequency_cm-1": 299, "symmetry": "B1g", "relative_intensity": null, "raman_active": true, "kinetic_energy": "O 59%, Li 38%"}, {"frequency_cm-1": 308, "symmetry": "B2g", "relative_intensity": null, "raman_active": true, "kinetic_energy": "Li 51%, O 49%"}, {"frequency_cm-1": 311, "symmetry": "B1u (∥ c)", "relative_intensity": 0, "raman_active": false, "kinetic_energy": "Li 63%, O 35%"}, {"frequency_cm-1": 314, "symmetry": "B2u (∥ b)", "relative_intensity": 18, "raman_active": false, "kinetic_energy": "O 56%, Ga 31%", "motion": "bends GaO₄ groups"}, {"frequency_cm-1": 324, "symmetry": "B3g", "relative_intensity": null, "raman_active": true, "kinetic_energy": "O 70%, Ga 17%", "motion": "bends GaO₄ groups"}, {"frequency_cm-1": 329, "symmetry": "B3g", "relative_intensity": null, "raman_active": true, "kinetic_energy": "Li 88%"}, {"frequency_cm-1": 330, "symmetry": "B1g", "relative_intensity": null, "raman_active": true, "kinetic_energy": "Li 80%, O 15%"}, {"frequency_cm-1": 341, "symmetry": "Ag", "relative_intensity": null, "raman_active": true, "kinetic_energy": "O 100%", "motion": "bends GaO₄ groups"}, {"frequency_cm-1": 346, "symmetry": "B1u (∥ c)", "relative_intensity": 0, "raman_active": false, "kinetic_energy": "Li 96%"}, {"frequency_cm-1": 347, "symmetry": "B3u (∥ a)", "relative_intensity": 73, "raman_active": false, "kinetic_energy": "O 61%, Li 30%", "motion": "bends GaO₄ groups"}, {"frequency_cm-1": 374, "symmetry": "Au", "relative_intensity": null, "raman_active": false, "kinetic_energy": "O 86%", "motion": "bends GaO₄ groups"}, {"frequency_cm-1": 386, "symmetry": "Ag", "relative_intensity": null, "raman_active": true, "kinetic_energy": "O 97%", "motion": "bends GaO₄ groups"}, {"frequency_cm-1": 401, "symmetry": "B2u (∥ b)", "relative_intensity": 90, "raman_active": false, "kinetic_energy": "Li 76%, O 23%"}, {"frequency_cm-1": 410, "symmetry": "B3u (∥ a)", "relative_intensity": 32, "raman_active": false, "kinetic_energy": "Li 78%, O 17%"}, {"frequency_cm-1": 418, "symmetry": "B2g", "relative_intensity": null, "raman_active": true, "kinetic_energy": "O 57%, Li 41%"}, {"frequency_cm-1": 421, "symmetry": "B1g", "relative_intensity": null, "raman_active": true, "kinetic_energy": "Li 52%, O 47%"}, {"frequency_cm-1": 433, "symmetry": "B1u (∥ c)", "relative_intensity": 21, "raman_active": false, "kinetic_energy": "Li 52%, O 47%"}, {"frequency_cm-1": 447, "symmetry": "Ag", "relative_intensity": null, "raman_active": true, "kinetic_energy": "Li 97%"}, {"frequency_cm-1": 496, "symmetry": "B1g", "relative_intensity": null, "raman_active": true, "kinetic_energy": "Li 53%, O 41%"}, {"frequency_cm-1": 505, "symmetry": "B3g", "relative_intensity": null, "raman_active": true, "kinetic_energy": "Li 97%"}, {"frequency_cm-1": 513, "symmetry": "Au", "relative_intensity": null, "raman_active": false, "kinetic_energy": "Li 65%, O 34%"}, {"frequency_cm-1": 532, "symmetry": "B2g", "relative_intensity": null, "raman_active": true, "kinetic_energy": "Li 79%, O 16%"}, {"frequency_cm-1": 535, "symmetry": "B3g", "relative_intensity": null, "raman_active": true, "kinetic_energy": "O 67%, Li 28%", "motion": "stretches Ga–O antisymmetrically"}, {"frequency_cm-1": 537, "symmetry": "B1u (∥ c)", "relative_intensity": 100, "raman_active": false, "kinetic_energy": "O 65%, Li 23%", "motion": "stretches Ga–O antisymmetrically"}, {"frequency_cm-1": 538, "symmetry": "B1g", "relative_intensity": null, "raman_active": true, "kinetic_energy": "Li 55%, O 38%"}, {"frequency_cm-1": 543, "symmetry": "B2u (∥ b)", "relative_intensity": 65, "raman_active": false, "kinetic_energy": "O 66%, Li 28%", "motion": "stretches Ga–O antisymmetrically"}, {"frequency_cm-1": 547, "symmetry": "B3u (∥ a)", "relative_intensity": 74, "raman_active": false, "kinetic_energy": "Li 66%, O 34%"}, {"frequency_cm-1": 597, "symmetry": "B3u (∥ a)", "relative_intensity": 7, "raman_active": false, "kinetic_energy": "O 48%, Li 34%, Ga 18%", "motion": "stretches Ga–O antisymmetrically"}, {"frequency_cm-1": 598, "symmetry": "B3g", "relative_intensity": null, "raman_active": true, "kinetic_energy": "Li 67%, O 17%, Ga 16%"}, {"frequency_cm-1": 604, "symmetry": "B2u (∥ b)", "relative_intensity": 5, "raman_active": false, "kinetic_energy": "Li 69%, O 19%"}, {"frequency_cm-1": 605, "symmetry": "Ag", "relative_intensity": null, "raman_active": true, "kinetic_energy": "O 100%", "motion": "stretches Ga–O symmetrically"}, {"frequency_cm-1": 607, "symmetry": "B2g", "relative_intensity": null, "raman_active": true, "kinetic_energy": "O 63%, Li 21%, Ga 17%", "motion": "stretches Ga–O antisymmetrically"}, {"frequency_cm-1": 635, "symmetry": "Au", "relative_intensity": null, "raman_active": false, "kinetic_energy": "O 80%, Li 20%", "motion": "stretches Ga–O symmetrically"}]}, "structure": {"cell": {"a": 5.021, "b": 9.987, "c": 11.854}, "sites": [["Cs", "8j", 0.2394, 0.1276, 0], ["Li", "4a", 0, 0, 0.25], ["Li", "8g", 0, 0.2404, 0.25], ["Ga", "4b", 0.5, 0, 0.25], ["O", "16k", 0.2329, 0.3822, 0.1765]], "relaxed_in": "r²SCAN", "starting_structure": "a calculated one from the Materials Project"}, "ground_state": {"method": "r²SCAN", "program": "dft", "energy_above_hull_meV_per_atom": 0, "magnetic_order": "none"}, "notes_on_the_results": {"notes": ["The second strongest line, at 401 cm⁻¹, is 90% as strong as the strongest, so a small error could make them change places.", "The Born charges, as means over directions and each element's atoms, are 1.35 for Cs, 0.96 for Li, 2.37 for Ga and −1.99 for O."]}, "run_times": {"this_property": ["r²SCAN DFPT Γ-point phonons, permittivity and Born charges with their ground state (20 atoms, 45 k-points, further k-points of its own for the field's response): 37 s on 16 vCPUs (AMD EPYC)."]}}